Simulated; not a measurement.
{"formula": "GaSn", "space_group": "Pmmn", "property": "relaxed structure and formation energy", "method": {"name": "r²SCAN", "program": "dft", "known_error": "On layered and molecular crystals in our tests, it missed measured formation enthalpies by 0.09 eV per atom on average, and without dispersion forces made volumes 4% too large. Its competing phases and elements may have used any of our builds. Put on one zero, their energies agreed within 0.13 meV per atom in nine of ten, but about one magnetic run in fifty ended in another state."}, "notes": ["The values with spin–orbit coupling rest on a further run, with no atom moved. All the others leave it out.", "The hull is built from a list of measured and predicted phases of these elements, in the same method. Most of those were relaxed by a learned potential and then loosely by DFT, which in a few left the potential's cell as it was.", "The states at the Fermi level are averaged over about 0.1 eV.", "The formation energy is relative to α-Ga and grey Sn.", "Our list of phases has no other structure of this formula, so none was compared.", "r²SCAN puts grey tin, the reference for Sn, about 0.1 eV per atom too far below white tin, the metal (against the real difference in Mehl et al., arXiv:2010.07168). So a metal's formation energy can be about 0.1 eV too high for each Sn atom, as our fit to measured intermetallics also finds, with a wide scatter. That changes its energy above the hull only where elemental Sn is a competing phase."], "values": {"formation_energy_eV_per_atom": 0.197, "energy_above_hull_meV_per_atom": 197, "cohesive_energy_eV_per_atom": 2.85, "band_gap_eV": 0.0, "states_at_fermi_level_per_eV_per_atom": 0.41, "unenhanced_sommerfeld_coefficient_mJ_per_K2_per_mol_of_atoms": 0.97, "density_g_per_cm3": 6.69, "volume_Å3_per_atom": 23.38, "magnetic_order": "none", "formation_energy_with_spin_orbit_eV_per_atom": 0.201, "band_gap_with_spin_orbit_eV": 0.0, "states_at_fermi_level_with_spin_orbit_per_eV_per_atom": 0.41, "dimensions_of_bonding": 2, "is_polar": false, "nearest_neighbours_Å": {"Ga–Sn": 2.93}, "neighbours": {"Ga": "5 Sn (1 at 2.93 and 4 at 2.98 Å) and 4 Ga at 2.97 Å", "Sn": "5 Ga (1 at 2.93 and 4 at 2.98 Å) and 2 Sn at 3.42 Å"}, "lowest_mixture_of_other_formulas": [{"formula": "Ga", "share_of_atoms": 0.5}, {"formula": "Sn", "share_of_atoms": 0.5}], "energy_above_that_mixture_meV_per_atom": 197}, "structure": {"origin_choice": 2, "cell": {"a": 3.421, "b": 3.893, "c": 7.023}, "sites": [["Ga", "2a", 0.25, 0.25, 0.103], ["Sn", "2a", 0.25, 0.25, 0.6861]], "relaxed_in": "r²SCAN", "before_relaxation": {"source": "a calculated one from the Alexandria database", "space_group": "Pmmn", "origin_choice": 2, "cell": {"a": 3.533, "b": 3.743, "c": 7.033}, "sites": [["Ga", "2a", 0.25, 0.25, 0.1016], ["Sn", "2a", 0.25, 0.25, 0.6498]]}}, "notes_on_the_results": {"notes": ["DFT reaches this structure both by itself and after a learned potential has taken the relaxation's first steps. No distortion of lower symmetry was looked for, except any that an order of spins or orbitals brings, so the crystal may be unstable against one.", "The strongest bonds, judged by their lengths, form layers, and the shortest contact between those is Sn–Sn at 3.68 Å.", "No moments survive from a start with parallel spins."]}, "run_times": {"relaxation_and_ground_state": ["The learned potential PET-MAD, first guess at the structure, which DFT may not use (4 atoms): 10 s on 4 vCPUs (AMD EPYC).", "r²SCAN single point, 4 runs (4 atoms): from 7 s (336 k-points, light settings) to 11 s (100 k-points, spin-polarised) on 4 vCPUs (Intel Xeon), summing to 38 s.", "r²SCAN relaxation, 6 runs (4 atoms): from 17 s (150 k-points, 13 steps) to 43 s (384 k-points, 12 steps) on 4 vCPUs (Intel Xeon), summing to 2.4 min.", "r²SCAN relaxation, 2 runs (4 atoms, 2,310 k-points): 16 s (8 steps) and 17 s (6 steps) on 16 vCPUs (Intel Xeon).", "r²SCAN single point with band energies (4 atoms, 448 k-points, bands at 390 k-points): 22 s on 4 vCPUs (Intel Xeon).", "r²SCAN single point with density of states (4 atoms, 1,536 k-points): 37 s on 4 vCPUs (Intel Xeon).", "r²SCAN+SOC single point with density of states (4 atoms, 1,536 k-points): 28 s on 16 vCPUs (Intel Xeon).", "Together these used 33 vCPU-minutes."]}}